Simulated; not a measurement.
{"formula": "CoGaGe", "space_group": "P4/nmm", "property": "magnetic moments under pressure", "method": {"name": "r²SCAN, from cells of slightly less and more volume with the shape and atoms relaxed, at 0 K", "program": "dft", "known_error": "In our tests of r²SCAN on three strongly magnetic metals, the net moment's fall with pressure was within 12% of the measured one in two of them, but three times too small in YFe₂, and in 29 crystals whose d ln m/d ln V was 1 or more, another meta-GGA found no magnetic order in half, and typically differed by a factor of two in the rest."}, "notes": ["The remaining notes are on the crystal's structure and ground state.", "r²SCAN can give a metal moments that are too large, or that the real one lacks, and can choose the wrong order."], "caution": "The crystal's structure or ground state is in some doubt; see the notes after the results.", "values": {"log_moment_slope_with_log_volume": 1.87, "hydrostatic_bulk_modulus_GPa": 129}, "structure": {"origin_choice": 2, "cell": {"a": 3.959, "c": 5.433}, "sites": [["Co", "2a", 0.75, 0.25, 0], ["Ga", "2c", 0.25, 0.25, 0.279], ["Ge", "2c", 0.25, 0.25, 0.7369]], "relaxed_in": "r²SCAN", "starting_structure": "a guess, made by putting other elements into another crystal's structure, and relaxing or resizing it with learned potentials"}, "ground_state": {"method": "r²SCAN", "program": "dft", "energy_above_hull_meV_per_atom": 0, "magnetic_order": "antiferromagnetic", "kind_of_order_is_decided_in_this_method": false}, "notes_on_the_results": {"notes": ["With 2% less and more volume (steps of 0.02 in ln V), and the shape and atoms relaxed, in the same magnetic order, the pressure changes by +2.72 and −2.46 GPa, which is a bulk modulus of 129 GPa. Each 1% of volume changes a by 0.40% and c by 0.20%.", "The integral of the spin density's size, which is 0.29 μB per atom, changes by −3.72% when squeezed and by +3.76% when stretched, so d ln m/d ln V is 1.87.", "The remaining notes are on the crystal's structure and ground state.", "Learned potentials relaxed some other structures of this formula and put them higher, and DFT didn't calculate them, so one may still be lower.", "The magnetic order is undecided, since the lowest states are too close to rank with confidence."]}, "run_times": {"this_property": ["r²SCAN relaxation in a fixed cell, 5 runs (12 atoms, 486 k-points, spin-polarised): from 16 s (1 step) to 28 s (3 steps) on 16 vCPUs (AMD EPYC), summing to 1.7 min."]}}